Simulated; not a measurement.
{"formula": "YPSe3S", "space_group": "P-1", "property": "point defect", "of": {"defect": "F on S's site"}, "method": {"name": "r²SCAN+rVV10 supercell at one k-point, searched from several starting structures in PBEsol, corrected for its size, and set against HSE06's band edges", "program": "VASP 6.6.1, with our DFT code for the band edges and the permittivity, and pydefect 0.10.1 for the correction", "known_error": "Twenty donors' levels were 0.15 eV from measured ones on average, but the seven deeper than 0.1 eV were 0.4 off and the worst 1.4, and localised holes were up to 0.8 eV too deep; formation energies were 0.5 eV off for Schottky and Frenkel pairs, nearly all in halides, and a like calculation of neutral oxygen vacancies was 0.8 eV off."}, "notes": ["Charges from +1 to −1 were calculated, in a supercell of 48 atoms whose images lie 11.0 Å apart. There, at one mean-value k-point, away from Γ, VASP relaxed eleven defect structures with PBEsol, and then, with r²SCAN+rVV10, the best at each charge that the defect held. A relaxation stops, often at its first step in the second functional, once it is predicted to gain under 4 meV more in the first or 8 meV in the second, and that gain is counted. One that runs out of steps may have up to 50 meV left. The size correction (after Kumagai and Oba) uses a static permittivity of 5.5 to 10.8 by axis.", "F₂ is taken as no richer than at 1000 K and 1 bar, and all else is at 0 K.", "The remaining notes are on the crystal's structure and ground state.", "The gap in r²SCAN+rVV10 is typically 20 to 30% too narrow, by our tests."], "caution": "Some of these results are doubtful; see the notes after them.", "structure": {"cell": {"a": 6.664, "b": 6.819, "c": 7.162, "alpha": 84.92, "beta": 88.39, "gamma": 80.21}, "sites": [["Y", "2i", 0.2122, 0.1963, 0.0662], ["P", "2i", 0.3076, 0.7704, 0.7986], ["Se", "2i", 0.0753, 0.0421, 0.7341], ["Se", "2i", 0.1225, 0.533, 0.7679], ["Se", "2i", 0.4276, 0.2614, 0.3846], ["S", "2i", 0.3949, 0.7772, 0.0727]], "relaxed_in": "r²SCAN+rVV10", "starting_structure": "a calculated one from the Open Quantum Materials Database"}, "values": {"host_band_gap_eV": 2.15, "stable_charges": [1, 0, -1], "transition_levels": [{"charges": "+1/0", "above_valence_band_eV": null, "below_conduction_band_eV": null}, {"charges": "0/-1", "above_valence_band_eV": 1.18, "below_conduction_band_eV": 0.97, "kind": "hole localised at the defect"}], "formation_energy_with_fermi_level_at_valence_band_top_eV": {"+1": 0.76, "0": 1.4, "-1": 2.58}, "formation_energy_with_fermi_level_in_mid_gap_eV": 1.4, "growth_for_these_energies": {"favours_the_defect": "most", "chemical_potentials_from_elements_at_0_K_eV": {"F": -4.14, "S": -0.38}, "in_equilibrium_with": ["the phases into which the crystal would decompose, in its place", "solid YPSe₄ (structure by analogy)", "solid YPS₄ from the Materials Project", "solid YF₃ from the Materials Project", "solid PSe from the Materials Project"]}, "unpaired_electrons": {"+1": 0, "0": 1, "-1": 0}}, "ground_state": {"method": "r²SCAN+rVV10", "program": "our DFT code", "energy_above_hull_meV_per_atom": 15, "magnetic_order": "none"}, "notes_on_the_results": {"notes": ["Aligned by the mean electrostatic potential, HSE06's valence-band top lies 0.30 eV below r²SCAN+rVV10's, and its conduction-band bottom 0.27 eV above r²SCAN+rVV10's, whose gap is 1.58 eV with the supercell's settings. Unless it is said below, a deep level stays put while those edges move, so its depth changes by that edge's shift.", "The level (+1/0) isn't settled, since if the localised hole comes out too deep, it comes out too near the valence band. The crossing (+1/−1) doesn't depend on that, and lies 0.91 eV above the valence-band top. At the level (0/−1) the hole is localised on and around one P (one with 3 Se neighbours). Its energy is taken from the orbital that it empties, in the distorted cell with that orbital filled, since r²SCAN would spread it out, and moves with the valence-band top from r²SCAN to HSE06. In our tests holes that spread this far over their neighbours came out 0.2 to 0.3 eV too deep in a cell of the usual size.", "At a charge of +1, it has 2 Y at 2.20 to 2.23 Å, where S had 1 P at 2.07 Å and 2 Y at 2.80 to 2.91 Å (of which 1 P is now 2.95 Å away), and lies 1.0 Å off the site. At a charge of −1, it has 2 Y at 2.19 Å, where S had 1 P at 2.07 Å and 2 Y at 2.80 to 2.91 Å (of which 1 P is now 3.70 Å away), and lies 0.8 Å off the site, and one P atom has moved 1.4 Å away from the defect's site. At a charge of 0 the defect has the localised hole. 28% of its orbital is on one P, with 40% in all on three Se and 7% on one Y nearby. The P's 3 bonds to Se, of 2.22 to 2.33 Å, shorten by between 0.06 and 0.09 Å. The P moves 0.31 Å relative to those neighbours.", "These energies put the crystal 15 meV per atom above its competing phases of other formulas, which is within the functional's error, so it is taken as level with them, which narrows the chemical potentials' range or fixes them.", "The following capture's numbers are only for information, and aren't settled, since the carrier is loosely trapped, and in GaN such a one's emission came out 0.8 eV too low. At a charge of 0 the defect can capture an electron from the conduction-band bottom, which frees 0.97 eV. The atoms then move, by 3.4 amu^½ Å in mass-weighted distance, and give 0.50 eV to phonons, so the emission peaks at 0.47 eV. Of that relaxation, 0.07 eV is the correction for the cell's size, mostly for the ions' polarisation beyond it. The motion and its forces are only those within the cell. By the forces that set off that motion, the phonons' mean energy is 31 meV, and so the Huang–Rhys factor is 16. That makes the band 0.29 eV wide at half its height in the cold, and 0.40 eV at 300 K. The two states' parabolas cross 0.11 eV up, which is the classical barrier to capture without light. Any error in HSE06's gap passes into these energies.", "By this method a hole also traps itself in the perfect crystal, by 0.25 eV, so no more than the rest of its depth binds it to the defect.", "These numbers aren't settled, and are only for information. Counted from the valence-band top, the runs put the level (+1/0) at 0.63 eV.", "The charge 0 is stable by only 0.27 eV, which is within this method's error, so it may not be stable at all. Only the nearest neighbours are listed, so longer bonds may be left out.", "The remaining notes are on the crystal's structure and ground state.", "Another structure of this formula, one from OQMD in space group P-1 too but with its atoms arranged differently, lies 13 meV per atom below the crystal."]}, "run_times": {"this_property": ["Our DFT code, r²SCAN single point (12 atoms, 36 k-points): 11 s on 4 vCPUs (AMD EPYC).", "Our DFT code, r²SCAN single point (12 atoms, 140 k-points): 12 s on 16 vCPUs (AMD EPYC).", "Our DFT code, r²SCAN single point with band energies, 2 runs (12 atoms, 36 k-points): 9 s (bands at 66 k-points) and 17 s (bands at 126 k-points) on 16 vCPUs (AMD EPYC).", "Our DFT code, r²SCAN single point with band energies, 3 runs (12 atoms): from 16 s (60 k-points, bands at 4 k-points) to 18 s (36 k-points, bands at 15 k-points) on 4 vCPUs (AMD EPYC), summing to 51 s.", "Our DFT code, HSE06 single point with band energies (12 atoms, 36 k-points, bands at 5 k-points): 3.5 min on 16 vCPUs (AMD EPYC).", "Our DFT code, r²SCAN DFPT Γ-point phonons, permittivity and Born charges with their ground state (12 atoms, 48 k-points, further k-points of its own for the field's response): 71 s on 16 vCPUs (Intel Xeon).", "pydefect, finite-size charge corrections, 13 runs: 3 s each on 4 vCPUs, summing to 39 s.", "Its runs, timed or not, include those on the perfect crystal, and any on an element, but not those behind its hull of competing phases."]}}